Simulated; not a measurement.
{"material": "AuGa₂ on InAs(001)", "family": "semiconductors under one contact", "design": {"semiconductor": "InAs", "face": "(001)", "contact": "AuGa2"}, "name": "AuGa₂ on InAs(001)", "semiconductor": "InAs", "semiconductor_face": "(001)", "contact": "AuGa2", "contact_structure": "fluorite type", "contact_space_group": "Fm-3m", "spin": "none, so any magnetic order is left out", "terminating_element": null, "segregated_element": null, "method": "Periodic cells of alternating semiconductor and contact, each with two interfaces and its own orientation of the contact, which takes the strain. The learned potential PET-MAD chose each cell's endings and arrangement. Our DFT code then relaxed all but the semiconductor's middle in r²SCAN (with that build's own PAW datasets, at 480 eV). That build's own runs of the bulk crystals set its energies and levels against tables of the crystals' lattices, energies of formation and HSE06 band edges. Those tables and the comparison with measurements were made beforehand, with older builds of our DFT code. The potential searched each cell twice, on slabs with 6 and with 12 Å of the contact, and the first structure was kept unless the second was over 0.02 J/m² lower by that potential. A barrier joins r²SCAN's Fermi level to the bulk's HSE06 band edges through the electrostatic potential in that middle, with spin–orbit coupling in the valence edge. It and the interface energy are means of the cell's two interfaces. The interface energy is against the bulk semiconductor and the strained contact, whose strain energy is the learned potential's, at the chemical potentials given, which are in the middle of any range that is left free, and against the pure element for any added atoms. That with no reservoir has each cell at the potentials that favour it least, of those that the two crystals allow. A relaxation has settled once its forces are under 0.12 eV/Å and the next step promises under 0.03 eV, or once they are under 0.35 eV/Å and two steps have gained under 0.03 eV.", "check_against_measurements": {"summary": "The calculated electron barriers were compared with 84 published values, for cleanly laid metals and a few silicides on 16 semiconductors, and their difference between two semiconductors under one contact was 0.42 eV off (root mean square), or 0.38 eV without two partly finished cases. Diamond, SiC, GaN and ZnO were then set aside, as their barriers had been 0.6 to 1.2 eV off in separate checks of changing the contact, and on the other eleven it was 0.30 eV off, against 0.58 eV for predicting none, with barriers that were 0.16 eV too low on average, and nearly 0.4 eV on ZnS, ZnTe and CdTe. The difference between two contacts on one III–V crystal was worse than predicting none, and so was that between two nitrides or other such compounds on Si or Ge. On Ge, counting a later comparison, six of the seven contacts that were calculated under 0.35 eV measure 0.49 to 0.60. The ordered alloys, InAs, GaSb, AlSb, AlP, BP, BAs, BeTe, CdSe, the polar faces of CdS, compound contacts on any of these but Si and Ge, hole barriers, interface energies and the effect of changing the face are unchecked.", "properties": {"electron barrier": {"bar": "missed, with an error in a change of 0.42 eV, against a bar of 0.40 and 1.50 for predicting no change, once two partly finished cases are counted", "least_change_taken_as_resolved": "0.45 eV"}}, "failed": {"a barrier's change between two contacts on one III–V crystal": "an error in a change of 0.22 eV, against a bar of 0.40 and 0.17 for predicting no change", "a barrier's change between two nitrides or other such compounds on Si or Ge": "an error in a change of 0.36 eV, against a bar of 0.40 and 0.26 for predicting no change"}}, "notes": ["arsenic's chemical potential is against its layers as r²SCAN relaxed them, which lie much further apart than in grey arsenic", "every interface is clean and at 0 K; the search lets the outer 3 to 4 Å of each crystal mix, which for a reactive metal can take up most or all of the contact, as that may be only 11 Å thick", "the search is short and can miss the lowest arrangement, and the barriers have no image lowering or band bending", "the k-mesh is shifted to leave out the zone's centre, so states at a band's very edge aren't sampled; a negative barrier means that the Fermi level lies in the band, and its size is rough", "VASP supplied the band edges' small steps from the k-mesh to the true extrema, and the spin–orbit shift"], "caution": "Some of these results are doubtful; see the notes after them.", "electron_barrier_eV": -0.3, "hole_barrier_eV": 0.55, "hse06_band_gap_eV": 0.25, "interface_energy_J_per_m2": 0.6, "interface_energy_with_no_reservoir_J_per_m2": 0.74, "values_are": "means over the cells", "cells_without_a_result": 0, "barrier_standard_error_eV": 0.1, "barrier_standard_error_is": "from the 0.14 eV by which such a contact's cells usually scatter", "chemical_potentials_against_the_elements_eV": {"In": -0.39, "As": -0.39, "Au": -0.34, "Ga": -0.17}, "cells": [{"contact_face": "(100)", "contact_strains_percent": [0.1, 0.1], "area_angstrom2": 37.3, "formula": "As17Au9Ga18In16", "electron_barrier_eV": -0.26, "hole_barrier_eV": 0.5, "interface_energy_J_per_m2": 0.49, "k_mesh": [4, 4, 1], "largest_force_eV_per_angstrom": 0.099, "relaxation_settled": true, "thickest_mixed_layer_angstrom": 0.0, "contact_atoms": 27, "contact_atoms_over_3.6_angstrom_from_the_semiconductors": 20, "structure_from_the_learned_potential": {"lattice_angstrom": [[4.319, 4.319, 0.0], [-4.319, 4.319, 0.0], [-2.12, 2.206, 39.381]], "species": ["Au", "Au", "Ga", "Ga", "Ga", "Ga", "Au", "As", "In", "In", "As", "As", "In", "In", "As", "As", "In", "In", "As", "As", "In", "In", "As", "As", "In", "In", "As", "As", "In", "In", "As", "As", "In", "In", "As", "As", "In", "In", "As", "As", "Ga", "Ga", "Au", "Au", "Ga", "Ga", "Ga", "Ga", "Au", "Au", "Ga", "Ga", "Ga", "Ga", "Au", "Au", "Ga", "Ga", "Ga", "Ga"], "cartesian_positions_angstrom": [[2.16, 4.303, -16.14], [-2.158, 4.305, -16.139], [2.14, 2.146, -14.691], [-2.14, 2.144, -14.688], [-0.0, 8.556, -14.6], [-0.001, 4.381, -14.601], [0.001, 2.15, -13.34], [-0.0, 6.469, -13.107], [-1.909, 2.149, -11.446], [1.903, 2.151, -11.44], [-2.161, 4.308, -9.944], [2.161, 4.311, -9.943], [-0.001, 8.618, -8.394], [-0.002, 4.33, -8.398], [0.001, 2.156, -6.891], [0.001, 6.473, -6.87], [-2.16, 2.16, -5.344], [2.16, 2.16, -5.344], [-2.16, 4.319, -3.818], [2.16, 4.319, -3.818], [4.319, 4.319, -2.29], [-0.0, 4.319, -2.29], [0.0, 2.16, -0.764], [-0.0, 6.478, -0.764], [-2.16, 2.16, 0.764], [2.16, 2.16, 0.764], [-2.16, 4.319, 2.29], [2.16, 4.319, 2.29], [4.319, 4.319, 3.818], [-0.0, 4.319, 3.818], [-0.0, 2.16, 5.344], [-0.0, 6.478, 5.344], [2.159, 6.483, 6.867], [-2.16, 6.483, 6.867], [2.16, 4.323, 8.399], [-2.159, 4.323, 8.399], [0.0, 4.327, 9.922], [0.0, 0.008, 9.922], [-0.009, 6.486, 11.488], [-0.009, 2.166, 11.488], [-2.171, 2.18, 12.78], [2.148, 2.18, 12.78], [-2.138, 4.335, 14.21], [2.181, 4.335, 14.21], [-2.122, 2.175, 15.633], [-2.122, 6.494, 15.633], [0.02, 0.03, 15.649], [0.02, 4.349, 15.649], [0.038, 6.508, 17.151], [0.038, 2.19, 17.151], [-2.122, 2.188, 18.681], [-4.283, 4.348, 18.679], [-2.122, 6.512, 18.68], [0.043, 4.348, 18.681], [-2.121, 4.349, 20.192], [2.2, 4.349, 20.207], [0.039, 4.351, 21.694], [-2.118, 6.513, 21.725], [-4.279, 4.352, 21.697], [-2.118, 2.186, 21.726]]}, "structure_relaxed_in_r2scan": {"lattice_angstrom": [[4.319, 4.319, 0.0], [-4.319, 4.319, 0.0], [-1.877, 2.198, 39.303]], "species": ["Au", "Au", "Ga", "Ga", "Ga", "Ga", "Au", "As", "In", "In", "As", "As", "In", "In", "As", "As", "In", "In", "As", "As", "In", "In", "As", "As", "In", "In", "As", "As", "In", "In", "As", "As", "In", "In", "As", "As", "In", "In", "As", "As", "Ga", "Ga", "Au", "Au", "Ga", "Ga", "Ga", "Ga", "Au", "Au", "Ga", "Ga", "Ga", "Ga", "Au", "Au", "Ga", "Ga", "Ga", "Ga"], "cartesian_positions_angstrom": [[2.153, 4.31, -16.184], [-2.164, 4.31, -16.184], [2.087, 2.151, -14.767], [-2.056, 2.151, -14.763], [-0.006, 8.585, -14.66], [-0.006, 4.357, -14.658], [0.017, 2.152, -13.282], [0.018, 6.472, -13.172], [-1.91, 2.156, -11.423], [1.94, 2.156, -11.427], [-2.149, 4.316, -9.915], [2.17, 4.314, -9.915], [0.009, 8.63, -8.38], [0.009, 4.322, -8.38], [0.002, 2.157, -6.863], [0.001, 6.476, -6.86], [-2.16, 2.16, -5.344], [2.16, 2.16, -5.344], [-2.16, 4.319, -3.818], [2.16, 4.319, -3.818], [4.319, 4.319, -2.29], [0.0, 4.319, -2.29], [0.0, 2.16, -0.764], [0.0, 6.478, -0.764], [-2.16, 2.16, 0.764], [2.16, 2.16, 0.764], [-2.16, 4.319, 2.29], [2.16, 4.319, 2.29], [4.319, 4.319, 3.818], [0.0, 4.319, 3.818], [0.0, 2.16, 5.344], [0.0, 6.478, 5.344], [2.147, 6.484, 6.875], [-2.172, 6.487, 6.875], [2.039, 4.327, 8.402], [-2.276, 4.327, 8.398], [-0.136, 4.332, 9.938], [-0.132, 0.013, 9.928], [-0.276, 6.498, 11.485], [-0.276, 2.167, 11.485], [-2.486, 2.197, 12.809], [1.832, 2.161, 12.809], [-2.179, 4.339, 14.213], [2.132, 4.339, 14.183], [-1.897, 2.174, 15.613], [-1.898, 6.506, 15.613], [-0.003, 0.024, 15.629], [0.001, 4.342, 15.625], [0.293, 6.502, 17.108], [0.294, 2.186, 17.108], [-1.891, 2.188, 18.636], [-4.037, 4.345, 18.598], [-1.891, 6.507, 18.637], [0.288, 4.345, 18.603], [-1.884, 4.348, 20.108], [2.439, 4.348, 20.127], [0.262, 4.349, 21.598], [-1.883, 6.507, 21.626], [-4.049, 4.348, 21.599], [-1.883, 2.189, 21.627]]}}, {"contact_face": "(100)", "contact_strains_percent": [0.1, 0.1], "area_angstrom2": 93.3, "formula": "As45Au20Ga42In40", "electron_barrier_eV": -0.35, "hole_barrier_eV": 0.6, "interface_energy_J_per_m2": 0.71, "k_mesh": [4, 4, 1], "largest_force_eV_per_angstrom": 0.059, "relaxation_settled": true, "thickest_mixed_layer_angstrom": 0.0, "contact_atoms": 62, "contact_atoms_over_3.6_angstrom_from_the_semiconductors": 46, "structure_from_the_learned_potential": {"lattice_angstrom": [[4.319, 8.638, 0.0], [-8.638, 4.319, 0.0], [-2.46, 4.486, 39.199]], "species": ["Ga", "Ga", "Ga", "Ga", "Ga", "Ga", "Ga", "Ga", "Ga", "Ga", "Au", "Au", "Au", "Au", "Au", "Ga", "Ga", "Ga", "Ga", "Ga", "Ga", "Ga", "As", "As", "As", "As", "As", "In", "In", "In", "In", "In", "As", "As", "As", "As", "As", "In", "In", "In", "In", "In", "As", "As", "As", "As", "As", "In", "In", "In", "In", "In", "As", "As", "As", "As", "As", "In", "In", "In", "In", "In", "As", "As", "As", "As", "As", "In", "In", "In", "In", "In", "As", "As", "As", "As", "As", "In", "In", "In", "In", "In", "As", "As", "As", "As", "As", "In", "In", "In", "In", "In", "As", "As", "As", "As", "As", "In", "In", "In", "In", "In", "As", "As", "As", "As", "As", "Ga", "Ga", "Ga", "Ga", "Ga", "Au", "Au", "Au", "Au", "Au", "Ga", "Ga", "Ga", "Ga", "Ga", "Ga", "Ga", "Ga", "Ga", "Ga", "Au", "Au", "Au", "Au", "Au", "Ga", "Ga", "Ga", "Ga", "Ga", "Ga", "Ga", "Ga", "Ga", "Ga", "Au", "Au", "Au", "Au", "Au"], "cartesian_positions_angstrom": [[1.097, 8.619, -17.819], [-5.512, 6.375, -17.765], [-2.804, 3.04, -17.687], [0.23, 2.59, -17.664], [-2.005, 9.021, -17.578], [4.098, 8.27, -17.553], [0.63, 5.761, -17.509], [-2.426, 6.061, -17.584], [-5.834, 3.426, -17.526], [-5.129, 9.819, -17.406], [-3.89, 7.814, -16.394], [-0.174, 10.224, -16.292], [-1.11, 4.307, -16.174], [-7.11, 5.189, -16.107], [2.265, 7.371, -15.892], [-4.815, 5.656, -15.006], [-3.347, 3.678, -14.986], [0.966, 5.358, -14.786], [0.582, 2.882, -14.805], [4.183, 8.403, -14.43], [0.595, 8.623, -14.362], [-5.148, 8.802, -14.388], [-4.161, 2.112, -13.174], [-4.321, 10.722, -13.052], [0.007, 6.689, -12.979], [-4.499, 6.85, -12.924], [-0.076, 1.696, -12.831], [-2.099, 10.743, -11.582], [-2.235, 6.53, -11.535], [2.187, 6.526, -11.418], [-2.205, 2.16, -11.37], [-6.541, 6.372, -11.342], [-2.176, 4.381, -9.977], [-2.134, 8.646, -9.964], [2.109, 4.31, -9.946], [-6.439, 4.188, -9.918], [2.167, 8.644, -9.854], [-4.335, 8.64, -8.444], [-0.023, 4.337, -8.4], [-4.3, 4.316, -8.382], [-8.606, 4.292, -8.372], [-0.012, 8.628, -8.37], [0.006, 10.796, -6.868], [-4.317, 6.489, -6.892], [-4.318, 10.767, -6.873], [0.004, 2.161, -6.89], [-0.008, 6.472, -6.862], [2.16, 6.478, -5.344], [-2.16, 2.16, -5.344], [-2.16, 6.478, -5.344], [-2.16, 10.797, -5.344], [-6.478, 6.478, -5.344], [2.16, 8.638, -3.818], [-2.16, 4.319, -3.818], [-2.16, 8.638, -3.818], [-6.478, 4.319, -3.818], [2.16, 4.319, -3.818], [-4.319, 8.638, -2.29], [0.0, 0.0, -2.29], [0.0, 4.319, -2.29], [0.0, 8.638, -2.29], [-4.319, 4.319, -2.29], [-4.319, 10.797, -0.764], [-0.0, 2.16, -0.764], [-0.0, 6.478, -0.764], [-4.319, 2.16, -0.764], [-4.319, 6.478, -0.764], [-2.16, 6.478, 0.764], [-2.16, 10.797, 0.764], [-6.478, 6.478, 0.764], [2.16, 6.478, 0.764], [-2.16, 2.16, 0.764], [-2.16, 8.638, 2.29], [-6.478, 4.319, 2.29], [2.16, 4.319, 2.29], [2.16, 8.638, 2.29], [-2.16, 4.319, 2.29], [0.0, 4.319, 3.818], [0.0, 8.638, 3.818], [-4.319, 4.319, 3.818], [-4.319, 8.638, 3.818], [4.319, 8.638, 3.818], [-0.0, 6.478, 5.344], [-4.319, 2.16, 5.344], [-4.319, 6.478, 5.344], [-4.319, 10.797, 5.344], [-0.0, 2.16, 5.344], [-6.469, 6.514, 6.877], [2.165, 6.484, 6.877], [-2.158, 2.119, 6.841], [-2.169, 6.453, 6.856], [-2.17, 10.852, 6.837], [-2.204, 8.667, 8.309], [-2.146, 4.263, 8.382], [2.265, 8.642, 8.422], [-6.48, 4.347, 8.43], [2.13, 4.338, 8.455], [-0.006, 8.633, 9.728], [-4.293, 4.246, 9.888], [-4.292, 8.814, 9.913], [-0.054, 4.184, 9.978], [-8.562, 4.414, 10.058], [-0.192, 6.474, 11.257], [-4.264, 6.498, 11.373], [-0.059, 10.685, 11.427], [-4.409, 10.919, 11.644], [0.152, 2.193, 11.764], [-2.147, 7.257, 12.54], [-2.058, 9.852, 12.572], [1.845, 6.844, 12.587], [-6.278, 7.251, 12.603], [1.53, 9.343, 12.81], [-3.267, 11.69, 13.945], [-4.002, 5.766, 13.949], [-1.229, 2.323, 13.962], [2.157, 4.861, 14.188], [-0.539, 8.403, 14.394], [-5.786, 4.46, 15.273], [-2.625, 4.057, 15.341], [-0.064, 0.505, 15.475], [0.861, 6.61, 15.564], [0.302, 3.615, 15.552], [-5.271, 7.406, 15.565], [-2.32, 6.965, 15.54], [1.32, 9.782, 15.56], [-1.889, 10.234, 15.563], [-4.896, 10.574, 15.668], [-7.04, 6.148, 17.01], [-0.954, 5.355, 17.064], [-3.529, 8.795, 17.026], [2.486, 8.031, 17.121], [-4.392, 2.856, 16.937], [-0.102, 0.637, 18.632], [0.311, 3.576, 18.552], [-2.684, 4.054, 18.529], [-2.19, 7.135, 18.567], [-5.294, 7.49, 18.5], [-4.862, 10.532, 18.576], [0.747, 6.707, 18.576], [1.174, 9.766, 18.584], [-1.782, 10.135, 18.521], [-5.698, 4.49, 18.473], [2.048, 4.873, 20.017], [-0.504, 8.518, 20.181], [-3.121, 11.8, 20.032], [-1.421, 2.354, 20.142], [-3.945, 5.815, 20.022]]}, "structure_relaxed_in_r2scan": {"lattice_angstrom": [[4.319, 8.638, 0.0], [-8.638, 4.319, 0.0], [-2.444, 4.482, 39.181]], "species": ["Ga", "Ga", "Ga", "Ga", "Ga", "Ga", "Ga", "Ga", "Ga", "Ga", "Au", "Au", "Au", "Au", "Au", "Ga", "Ga", "Ga", "Ga", "Ga", "Ga", "Ga", "As", "As", "As", "As", "As", "In", "In", "In", "In", "In", "As", "As", "As", "As", "As", "In", "In", "In", "In", "In", "As", "As", "As", "As", "As", "In", "In", "In", "In", "In", "As", "As", "As", "As", "As", "In", "In", "In", "In", "In", "As", "As", "As", "As", "As", "In", "In", "In", "In", "In", "As", "As", "As", "As", "As", "In", "In", "In", "In", "In", "As", "As", "As", "As", "As", "In", "In", "In", "In", "In", "As", "As", "As", "As", "As", "In", "In", "In", "In", "In", "As", "As", "As", "As", "As", "Ga", "Ga", "Ga", "Ga", "Ga", "Au", "Au", "Au", "Au", "Au", "Ga", "Ga", "Ga", "Ga", "Ga", "Ga", "Ga", "Ga", "Ga", "Ga", "Au", "Au", "Au", "Au", "Au", "Ga", "Ga", "Ga", "Ga", "Ga", "Ga", "Ga", "Ga", "Ga", "Ga", "Au", "Au", "Au", "Au", "Au"], "cartesian_positions_angstrom": [[1.082, 8.615, -17.806], [-5.52, 6.393, -17.763], [-2.802, 3.07, -17.683], [0.218, 2.564, -17.687], [-2.002, 9.0, -17.533], [4.087, 8.266, -17.57], [0.64, 5.791, -17.504], [-2.411, 6.057, -17.676], [-5.85, 3.423, -17.567], [-5.115, 9.818, -17.408], [-3.882, 7.775, -16.375], [-0.18, 10.229, -16.275], [-1.095, 4.334, -16.177], [-7.117, 5.181, -16.109], [2.28, 7.367, -15.892], [-4.824, 5.649, -15.013], [-3.363, 3.651, -15.018], [1.042, 5.342, -14.789], [0.604, 2.888, -14.804], [4.166, 8.407, -14.434], [0.612, 8.623, -14.37], [-5.085, 8.836, -14.373], [-4.16, 2.129, -13.153], [-4.292, 10.743, -13.009], [0.01, 6.667, -12.997], [-4.501, 6.851, -12.92], [-0.085, 1.716, -12.832], [-2.072, 10.743, -11.576], [-2.229, 6.52, -11.551], [2.181, 6.54, -11.435], [-2.203, 2.165, -11.369], [-6.55, 6.377, -11.366], [-2.18, 4.383, -9.954], [-2.133, 8.635, -9.956], [2.11, 4.322, -9.954], [-6.44, 4.202, -9.911], [2.161, 8.645, -9.845], [-4.336, 8.64, -8.457], [-0.017, 4.339, -8.409], [-4.303, 4.317, -8.381], [-8.607, 4.295, -8.379], [-0.016, 8.624, -8.372], [0.004, 10.794, -6.859], [-4.319, 6.495, -6.882], [-4.32, 10.77, -6.869], [0.003, 2.165, -6.881], [-0.008, 6.472, -6.852], [2.16, 6.478, -5.344], [-2.16, 2.16, -5.344], [-2.16, 6.478, -5.344], [-2.16, 10.797, -5.344], [-6.478, 6.478, -5.344], [2.16, 8.638, -3.818], [-2.16, 4.319, -3.818], [-2.16, 8.638, -3.818], [-6.478, 4.319, -3.818], [2.16, 4.319, -3.818], [-4.319, 8.638, -2.29], [0.0, 0.0, -2.29], [0.0, 4.319, -2.29], [0.0, 8.638, -2.29], [-4.319, 4.319, -2.29], [-4.319, 10.797, -0.764], [0.0, 2.16, -0.764], [0.0, 6.478, -0.764], [-4.319, 2.16, -0.764], [-4.319, 6.478, -0.764], [-2.16, 6.478, 0.764], [-2.16, 10.797, 0.764], [-6.478, 6.478, 0.764], [2.16, 6.478, 0.764], [-2.16, 2.16, 0.764], [-2.16, 8.638, 2.29], [-6.478, 4.319, 2.29], [2.16, 4.319, 2.29], [2.16, 8.638, 2.29], [-2.16, 4.319, 2.29], [0.0, 4.319, 3.818], [0.0, 8.638, 3.818], [-4.319, 4.319, 3.818], [-4.319, 8.638, 3.818], [4.319, 8.638, 3.818], [0.0, 6.478, 5.344], [-4.319, 2.16, 5.344], [-4.319, 6.478, 5.344], [-4.319, 10.797, 5.344], [0.0, 2.16, 5.344], [-6.468, 6.501, 6.89], [2.164, 6.486, 6.889], [-2.159, 2.118, 6.857], [-2.169, 6.447, 6.869], [-2.168, 10.84, 6.849], [-2.215, 8.659, 8.311], [-2.16, 4.261, 8.384], [2.247, 8.643, 8.424], [-6.487, 4.332, 8.42], [2.124, 4.334, 8.442], [-0.027, 8.627, 9.752], [-4.309, 4.214, 9.908], [-4.31, 8.799, 9.92], [-0.058, 4.202, 9.98], [-8.573, 4.415, 10.066], [-0.206, 6.464, 11.285], [-4.267, 6.482, 11.33], [-0.077, 10.668, 11.447], [-4.425, 10.91, 11.612], [0.165, 2.201, 11.725], [-2.182, 7.238, 12.59], [-2.083, 9.824, 12.624], [1.866, 6.887, 12.551], [-6.259, 7.22, 12.576], [1.53, 9.367, 12.861], [-3.257, 11.667, 14.003], [-3.983, 5.811, 13.998], [-1.176, 2.34, 13.961], [2.132, 4.874, 14.13], [-0.463, 8.379, 14.382], [-5.779, 4.481, 15.288], [-2.606, 4.062, 15.355], [-0.075, 0.508, 15.481], [0.855, 6.56, 15.628], [0.324, 3.647, 15.58], [-5.272, 7.438, 15.582], [-2.277, 6.968, 15.58], [1.364, 9.815, 15.573], [-1.832, 10.204, 15.571], [-4.918, 10.561, 15.686], [-7.045, 6.164, 17.006], [-0.954, 5.335, 17.108], [-3.517, 8.795, 17.017], [2.469, 8.031, 17.127], [-4.376, 2.86, 16.916], [-0.095, 0.637, 18.6], [0.302, 3.557, 18.557], [-2.696, 4.039, 18.531], [-2.18, 7.146, 18.58], [-5.292, 7.485, 18.497], [-4.847, 10.542, 18.557], [0.746, 6.717, 18.598], [1.155, 9.77, 18.577], [-1.757, 10.138, 18.493], [-5.684, 4.486, 18.449], [2.041, 4.874, 19.99], [-0.511, 8.529, 20.191], [-3.091, 11.822, 19.984], [-1.418, 2.326, 20.127], [-3.96, 5.809, 20.007]]}}], "notes_on_the_results": {"notes": ["in cell 2 the two interfaces together are rich in the semiconductor's anions, as the search could choose among a face's endings and add atoms; a real contact with fewer to draw on could have another barrier", "at electron barriers under 0.11 eV the Fermi level is inside r²SCAN's own conduction band, whose electrons may hold the barrier up", "the search could add or remove atoms at the chemical potentials given, as if from a reservoir, and the interface energy includes what that gained; had the two crystals been their only source, with pure elements left over, the same cells would give 0.74 J/m², or less if those elements reacted in turn"]}, "run_times": ["structure search with the learned potential PET-MAD, 2 runs (56 to 136 atoms): 363 to 794 s each on 16 vCPUs (AMD EPYC).", "structure search with the learned potential PET-MAD, 2 runs (60 to 147 atoms): 448 to 1,188 s each on 16 vCPUs (Intel Xeon).", "r²SCAN relaxation of a contact's cell in our DFT code (60 atoms): 80 s on 16 vCPUs (AMD EPYC).", "r²SCAN single point of a contact's cell in our DFT code (60 atoms): 34 s on 16 vCPUs (AMD EPYC).", "r²SCAN single point of the bulk semiconductor in our DFT code (2 atoms): 4 s on 16 vCPUs (AMD EPYC).", "r²SCAN single points of the bulk references in our DFT code, 6 runs (1 to 4 atoms): 4 to 12 s each on 8 vCPUs (AMD EPYC, Intel Xeon).", "r²SCAN relaxation of a contact's cell in our DFT code (147 atoms): 76 s on 32 vCPUs (AMD EPYC).", "r²SCAN single point of a contact's cell in our DFT code (147 atoms): 169 s on 32 vCPUs (Intel Xeon)."]}